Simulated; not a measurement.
{"formula": "Ge3N4", "space_group": "Fd-3m", "property": "surface energy and band edges", "of": {"face": "(1 1 1)", "terminations": ["half a plane of Ge, with 4 N at 1.13 Å beneath it as cut", "half a plane of Ge, with 4 N at 1.13 Å beneath it as cut"]}, "method": {"name": "r²SCAN on a slab, with HSE06 for the band edges that are marked so", "program": "dft", "known_error": "In our tests on ten faces, ionisation energies were on average 0.4 eV off in HSE06 and 0.8 in r²SCAN, and up to 1.1 and 1.7 too low (MgO), and seven faces' affinities 0.3 and 0.4 eV off on average, and up to 0.9 and 1.2; the surface energy is untested."}, "notes": ["The band edges are the crystal's own, and leave out the face's states in the gap, which either side may hold.", "The cut leaves half of one plane on each side, and a face that ends in a whole plane can have very different values.", "The cut breaks 30.8 Ge–N (1.99 Å) bonds per nm², for the two new faces together.", "The slab's two sides end in the same planes, but their atoms may lie differently, so its energy and stress are their means, and any pair of numbers has one for each.", "The slab is bare and stoichiometric. A learned potential (PET-OMat) chose its cut and starting positions, from which r²SCAN relaxed it, with its middle held. A reconstruction may have been missed.", "The remaining notes are on the crystal's structure and ground state.", "The gap in r²SCAN is typically 20 to 30% too narrow, by our tests."], "caution": "Some of these results are doubtful; see the notes after them.", "values": {"mean_surface_energy_J_per_m2": 2.41, "ionisation_energy_eV": [6.03, 5.78], "electron_affinity_eV": [3.34, 3.1], "ionisation_energy_hse06_eV": [6.42, 6.03], "electron_affinity_hse06_eV": [2.98, 2.59], "filled_surface_states_above_valence_top_eV": 0.73, "empty_surface_states_below_conduction_bottom_eV": 1.53, "mean_tensile_surface_stress_averaged_over_directions_N_per_m": -0.9, "outer_atoms_move_out_from_slab_middle_A": [{"Ge": {"least": -0.42, "greatest": -0.06}}, {"Ge": {"least": -0.4, "greatest": -0.23}}]}, "structure": {"origin_choice": 2, "cell": {"a": 8.215}, "sites": [["Ge", "8a", 0.125, 0.125, 0.125], ["Ge", "16d", 0.5, 0.5, 0.5], ["N", "32e", 0.2581, 0.2581, 0.2581]], "relaxed_in": "r²SCAN", "starting_structure": "a calculated one from the Materials Project", "slab": {"atoms": 140, "thickness_A": 23.7, "surface_cell": {"a": 5.81, "b": 10.06, "gamma": 90.0}}}, "ground_state": {"method": "r²SCAN", "program": "dft", "energy_above_hull_meV_per_atom": 108, "magnetic_order": "none"}, "notes_on_the_results": {"notes": ["Relaxing forms new N–N bonds of 1.26 Å.", "It moves N atoms by up to 1.0 Å, so the values are of a face that has rearranged, and may no longer end as it was cut.", "The slab has a gap of at most 0.5 eV, because its faces have states of their own or charge passes between them. Moments or a larger reconstruction could widen the gap and lower the energy.", "The face's states suggest that broken Ge–N bonds are left dangling, and a face that rebonds can have a far lower energy and other band edges.", "Another cut of this face gives 2.66 J/m², as the mean of its two sides.", "Another cut of this face gives 2.59 J/m².", "The remaining notes are on the crystal's structure and ground state.", "The crystal lies 108 meV per atom above another structure of this formula, one from the Materials Project in space group P31c."]}, "run_times": {"this_property": ["The learned potential PET-OMat, first guess at the structure, which DFT may not use (14 atoms): 7 s on 4 vCPUs (AMD EPYC).", "The learned potential PET-OMat, screening and relaxations of candidate slabs, 4 runs (at most 128 atoms): from 1.7 min (1 face) to 7.1 min (8 faces) on 16 vCPUs, summing to 13 min.", "r²SCAN single point, 25 runs: from 13 s (70 atoms, 16 k-points, cell with vacuum) to 12 min (140 atoms, 60 k-points, cell with vacuum) on 16 vCPUs (AMD EPYC), summing to 48 min.", "r²SCAN single point, 13 runs: from 6 s (14 atoms, 96 k-points) to 90 s (14 atoms, 1,620 k-points) on 4 vCPUs (AMD EPYC), summing to 6.0 min.", "r²SCAN relaxation in a fixed cell, 12 runs (cell with vacuum): from 13 s (42 atoms, 9 k-points, 8 steps) to 4.1 min (140 atoms, 12 k-points, 7 steps) on 16 vCPUs (AMD EPYC), summing to 16 min.", "r²SCAN single point with band energies, 3 runs (cell with vacuum): from 1.8 min (84 atoms, 20 k-points, bands at 22 k-points) to 5.2 min (140 atoms, 15 k-points, bands at 22 k-points) on 16 vCPUs (AMD EPYC), summing to 12 min.", "r²SCAN single point with band energies (14 atoms, 4×4×4 k-mesh, bands at 1 k-point): 4 s on 4 vCPUs (AMD EPYC).", "HSE06 single point with band energies (14 atoms, 4×4×4 k-mesh, bands at 1 k-point): 9 s on 16 vCPUs (AMD EPYC 9R45).", "HSE06 single point, 4 runs (cell with vacuum): from 6.4 min (42 atoms, 16 k-points) to 68 min (84 atoms, 6 k-points) on 16 vCPUs (AMD EPYC), summing to 2.3 h.", "HSE06 single point (84 atoms, 8 k-points, cell with vacuum): 34 min on 32 vCPUs (AMD EPYC).", "Together these used 80 vCPU-hours.", "These runs were for 7 cuts of its faces together."]}}